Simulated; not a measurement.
{"conductor": "RuAl (CsCl type)", "grain_boundary": "asymmetric 52.2° boundary (3 -4 0)/(2 -11 10) (Σ75)", "series": ["Asymmetric high-angle grain boundaries in RuAl (CsCl type)", "The asymmetric 52.2° boundary (3 -4 0)/(2 -11 10) (Σ75) in cubic conductors"], "method_of_the_energies": "Plane-wave PAW DFT in our DFT code, at 0 K, without vibrations or spin–orbit coupling. The periodic cell has 310 atoms, and two boundaries about 16 Å apart, which an inversion makes alike. r²SCAN relaxed its atoms (to 0.015 eV/Å, on a coarser mesh, and without the program's test for saddles) and its third vector. The energies are single points on a mesh of 16 k-points in the whole zone, in a single layer along the normal, with a Gaussian smearing of 0.15 eV extrapolated to none, and with the search for lower electronic states on. Those in PBEsol and RPBE are on r²SCAN's structures, scaled evenly to each method's own bulk volume. The plane waves fade out smoothly around 450 eV in r²SCAN, 450 eV in PBEsol and 450 eV in RPBE. The boundary's energy is the excess over the perfect crystal, on the same k-points in the plane, so that much of their error cancels.", "method_of_the_resistance": "Landauer transmission at zero bias between two semi-infinite perfect crystals, from plane-wave PAW DFT in our DFT code, in r²SCAN, PBEsol and LAK (the meta-GGA of Lebeda, Aschebrock and Kümmel), all on one structure. The junction's potential comes from a slab of 458 atoms, with about 15 Å or more of each crystal, k-points that span 38 Å or more, a Gaussian smearing of 0.1 eV and no search for lower electronic states. Each crystal's potential comes from a bulk run of its own. The plane waves fade out smoothly around 450 eV in r²SCAN, 360 eV in PBEsol and 570 eV in LAK. The conductance per area, G, is averaged over the electrons' energies at 300 K, with the atoms at rest, and is summed over 50 inequivalent k-points in r²SCAN, on a fixed mesh of 12×8. With G₁ and G₂ the perfect crystals' ballistic conductances, the specific resistance is 1/G − (1/G₁ + 1/G₂)/2, a formula that takes the arriving electrons' directions to be randomised. 1 fΩ m² is 10⁻¹⁵ Ω m². The junction is one boundary of the periodic cell, cut midway to the next on each side, and not relaxed again. The program's second, refined self-consistent run was left out.", "structure_found_by": "Learned potentials only proposed the structures. 4 independent searches, and one more from their best, made 11,029 trials on the learned NEP89 and PET-MAD-XS, many with annealing, that varied the grains' slide and the boundary's number of atoms, and exchanged unlike atoms, at the crystal's own composition. The learned PET-MAD ranked the best, and another learned potential annealed the lowest again. r²SCAN relaxed 13 candidates, and this is the lowest that ended soundly, as the relaxation's mesh ranked them. No larger repeat was tried, and the search kept the boundary to a layer about 10 Å thick.", "tests": "These tests began from our usual meshes, which have a single layer of k-points along the normal. We tested one randomly drawn high-angle boundary in each of nine conductors, in r²SCAN. Grains about 1.7 times as thick changed the energy by at most 3%. Outside MoSi2, they changed the resistance by 4% in Cu and by under 2% in the rest. In six, 18 Å of each crystal in place of 11, and a finer sum over k-points, each changed the resistance by under 1%. MoSi2's changed by 7% with a longer slab and by 2% with a finer sum. Searches twice as long, from other seeds, changed the energy by at most 1.9% for eight boundaries in elemental metals and eight in compounds, but two of their resistances by 5 and 9%. For one boundary each in CoAl, RhAl, IrAl, NiSi and NiSi2, 22 Å of each crystal in place of 15 changed the resistance by at most 0.4%, though a crystal's potential had strayed by up to 0.5 eV. On 15 ordered grain boundaries in 11 conductors, 25 Å of each crystal in the slab changed the resistance by at most 0.5%. As a second code, SIESTA with TBtrans repeated 21 of our smaller general boundaries and faults in PBEsol, on the same structures and by the same formula. Of those, 9 had guests, and all were drawn at random. Our DFT code's whole resistance differed from SIESTA's by a median 0.9%, and by at most 19%.", "lab_check": "We found no usable measurement of the resistance of a boundary or fault in such a compound. On elemental metals' clean boundaries this method missed its lab check, as in earlier studies, since real polycrystals resisted up to several times as much. These energies haven't been compared with measurements.", "geometry": {"chosen": "At random, from the boundaries with unlike planes on the two sides that fit a small periodic cell, are turned by over 15° and lie over 10° from a symmetric one, leaving out those near Σ3 to Σ11. It stands for a general boundary, but isn't a draw from a real film's.", "lower grain": {"plane": "(3 -4 0)", "along_x": "[0 0 -1]"}, "upper grain": {"plane": "(2 -11 10)", "along_x": "[-1 -2 -2]"}, "disorientation_deg": 52.2, "that_smallest_equivalent_rotation's_axis_from_the_boundary's_normal_deg": 90, "sigma": 75, "largest_strain_of_either_grain_in_the_plane_percent": 0.0, "r²SCAN_lattice_constants_A": [2.983, 2.983, 2.983]}, "energy_J_m2": {"r²SCAN": 1.7, "PBEsol": 1.67, "RPBE": 1.5}, "resistance": {"r²SCAN": {"specific_resistance_fOhm_m2": 1.34, "conductance_per_fOhm_m2": 0.4818, "perfect_crystal's_ballistic_conductance_per_fOhm_m2": {"lower grain": 1.36, "upper grain": 1.36}, "percent_of_channels_reflected": {"lower grain": 64.5, "upper grain": 64.6}, "percent_that_must_reflect_for_want_of_a_channel_at_the_same_wavevector_of_this_cell": {"lower grain": 4.0, "upper grain": 4.0}, "change_in_the_resistance_on_every_other_k_point_percent": -0.7}, "PBEsol": {"specific_resistance_fOhm_m2": 1.28, "conductance_per_fOhm_m2": 0.497, "perfect_crystal's_ballistic_conductance_per_fOhm_m2": {"lower grain": 1.36, "upper grain": 1.37}, "percent_of_channels_reflected": {"lower grain": 63.5, "upper grain": 63.6}, "percent_that_must_reflect_for_want_of_a_channel_at_the_same_wavevector_of_this_cell": {"lower grain": 4.0, "upper grain": 4.0}, "change_in_the_resistance_on_every_other_k_point_percent": -0.5}, "LAK": {"specific_resistance_fOhm_m2": 1.41, "conductance_per_fOhm_m2": 0.465, "perfect_crystal's_ballistic_conductance_per_fOhm_m2": {"lower grain": 1.35, "upper grain": 1.36}, "percent_of_channels_reflected": {"lower grain": 65.6, "upper grain": 65.8}, "percent_that_must_reflect_for_want_of_a_channel_at_the_same_wavevector_of_this_cell": {"lower grain": 4.0, "upper grain": 4.0}, "change_in_the_resistance_on_every_other_k_point_percent": 0.0}}, "its_range_across_methods_as_percent_of_their_mean": 10.0, "resistivity_that_one_such_boundary_across_a_line_every_10_nm_would_add_uOhm_cm": {"r²SCAN": 13.4, "PBEsol": 12.8, "LAK": 14.1}, "resistance_over_that_of_a_wall_that_scatters_every_electron_at_random": {"r²SCAN": 1.8, "PBEsol": 1.7, "LAK": 1.9}, "copper_by_the_same_methods": {"of": "the same boundary", "specific_resistance_fOhm_m2": {"r²SCAN": 0.196, "PBEsol": 0.195, "LAK": 0.202}, "this_one's_over_that": {"r²SCAN": 6.8, "PBEsol": 6.6, "LAK": 7.0}}, "another_form_of_this_boundary": {"about": "In r²SCAN, the highest form on which one of the searches ended, as the relaxation's mesh ranked them.", "energy_J_m2": 1.73, "specific_resistance_fOhm_m2": 1.34}, "the_boundary": {"about": "In r²SCAN, against the perfect crystal with as many atoms. An atom is disturbed if its dozen or so nearest neighbours lie, as a root mean square, over 0.26 Å from their places on either side, where one of the wrong element counts as missing.", "repeat's_area_A2": 133.5, "excess_volume_A3_per_A2": 0.36, "disturbed_atoms_per_nm2": 35.2, "thickness_of_their_layer_A": 5.2, "change_in_pairs_within_2.78_A_per_nm2": {"Al–Al": 6.7, "Al–Ru": -33.0, "Ru–Ru": 10.5}, "shortest_distances_A": {"Al–Al": {"here": 2.46, "in_the_bulk": 2.98}, "Al–Ru": {"here": 2.38, "in_the_bulk": 2.58}, "Ru–Ru": {"here": 2.37, "in_the_bulk": 2.98}}, "roomiest_hole's_distance_to_its_atoms_A": {"here": 2.21, "in_the_bulk": 1.67}}, "structure": {"repeat_in_the_plane_A": [[8.9491, 0.0, 0.0], [-2.983, 14.9152, 0.0]], "lower_crystal": {"fills_the_heights_below_A": -0.149, "vectors_A": [[-2.983, 0.0, 0.0], [0.0, -14.9152, 0.0], [0.0, -4.1763, 0.5966]], "atoms_A": [["Ru", 4.475, 7.458, 0.0], ["Al", 2.983, 9.546, -0.298]]}, "atoms_between_A": [["Ru", 4.477, 7.454, -0.006], ["Ru", -1.492, 7.458, 0.0], ["Ru", 1.489, 7.462, 0.006], ["Al", 5.971, 5.362, 0.254], ["Al", 2.977, 5.365, 0.257], ["Al", -0.002, 5.368, 0.269], ["Ru", 1.483, 3.28, 0.609], ["Ru", 4.467, 3.286, 0.613], ["Ru", 7.463, 3.284, 0.613], ["Al", -0.014, 1.193, 0.908], ["Al", 5.971, 1.202, 0.918], ["Al", 2.976, 1.2, 0.919], ["Ru", 1.49, 14.02, 1.171], ["Ru", 4.466, 14.018, 1.182], ["Ru", -1.494, 14.019, 1.183], ["Al", -0.005, 11.924, 1.449], ["Al", 2.994, 11.929, 1.48], ["Al", 5.961, 11.934, 1.487], ["Ru", 1.499, 9.847, 1.824], ["Ru", 4.49, 9.849, 1.826], ["Ru", -1.495, 9.844, 1.826], ["Al", 3.013, 7.754, 2.082], ["Al", 5.968, 7.752, 2.09], ["Al", -0.001, 7.756, 2.091], ["Ru", 4.486, 5.645, 2.338], ["Ru", 1.502, 5.662, 2.344], ["Ru", 7.452, 5.654, 2.349], ["Al", 2.961, 3.572, 2.71], ["Al", 5.973, 3.572, 2.718], ["Al", -0.007, 3.583, 2.727], ["Ru", 1.455, 1.492, 2.999], ["Ru", 4.47, 1.502, 3.004], ["Ru", 7.444, 1.492, 3.03], ["Al", 0.0, 14.33, 3.255], ["Al", 5.934, 14.309, 3.258], ["Al", 2.963, 14.318, 3.265], ["Ru", 1.466, 12.219, 3.531], ["Ru", -1.473, 12.224, 3.55], ["Ru", 4.472, 12.228, 3.587], ["Al", 3.023, 10.158, 3.936], ["Al", -0.005, 10.144, 3.937], ["Al", 5.98, 10.159, 3.963], ["Ru", 1.536, 8.074, 4.146], ["Ru", -1.486, 8.062, 4.176], ["Ru", 4.506, 8.064, 4.197], ["Al", 0.006, 5.961, 4.361], ["Al", 3.039, 5.955, 4.377], ["Al", 5.967, 5.95, 4.408], ["Ru", 4.453, 3.864, 4.8], ["Ru", 1.48, 3.894, 4.838], ["Ru", 7.447, 3.88, 4.846], ["Al", 2.932, 1.814, 5.057], ["Al", 5.936, 1.821, 5.141], ["Al", -0.04, 1.824, 5.151], ["Ru", -1.536, 14.635, 5.305], ["Ru", 1.453, 14.655, 5.361], ["Ru", 4.427, 14.614, 5.383], ["Al", 2.851, 12.545, 5.548], ["Al", 6.068, 12.524, 5.584], ["Al", 0.008, 12.524, 5.625], ["Ru", 1.53, 10.452, 6.019], ["Ru", -1.462, 10.452, 6.096], ["Ru", 4.513, 10.509, 6.138], ["Al", 0.073, 8.378, 6.18], ["Al", 3.056, 8.395, 6.274], ["Al", 6.011, 8.379, 6.304], ["Ru", 1.543, 6.251, 6.391], ["Ru", 7.526, 6.23, 6.453], ["Ru", 4.528, 6.227, 6.512], ["Al", 5.885, 4.144, 6.897], ["Al", 2.956, 4.208, 6.952], ["Al", 0.013, 4.141, 6.983], ["Al", 2.864, 0.028, 7.248], ["Ru", 4.297, 2.155, 7.298], ["Al", 8.886, 0.033, 7.304], ["Ru", 1.454, 2.115, 7.316], ["Al", 5.878, 0.131, 7.377], ["Ru", 7.385, 2.186, 7.428], ["Ru", 4.414, 12.749, 7.521], ["Ru", -1.481, 12.884, 7.789], ["Ru", 1.477, 12.867, 7.826], ["Al", 0.11, 10.764, 8.114], ["Al", 2.977, 10.717, 8.21], ["Al", 0.168, 6.565, 8.32], ["Al", 3.03, 6.587, 8.349], ["Al", 6.081, 10.689, 8.353], ["Al", 6.104, 6.529, 8.363], ["Ru", 1.563, 8.65, 8.38], ["Ru", -1.27, 8.603, 8.393], ["Ru", 4.599, 8.617, 8.518], ["Ru", 1.163, 0.37, 9.477], ["Ru", 5.677, 13.194, 9.507], ["Ru", 3.226, 13.814, 9.512], ["Ru", 4.251, 4.687, 9.544], ["Ru", 5.207, 1.637, 9.565], ["Al", 2.715, 2.568, 9.592], ["Ru", 0.161, 3.163, 9.599], ["Al", 0.656, 14.517, 9.606], ["Al", 7.647, 1.046, 9.706], ["Al", 6.652, 3.725, 9.807], ["Ru", -1.17, 6.003, 10.244], ["Al", 1.525, 5.252, 10.269], ["Ru", 2.87, 7.459, 10.557], ["Al", 0.352, 8.1, 10.613], ["Ru", 1.941, 10.206, 10.631], ["Ru", 6.786, 8.917, 10.654], ["Al", 5.294, 6.833, 10.669], ["Al", 4.369, 9.503, 10.899], ["Al", -0.486, 10.843, 11.062], ["Ru", 6.027, 11.506, 11.136], ["Ru", 1.148, 12.8, 11.238], ["Al", 3.582, 12.188, 11.325], ["Al", -1.311, 13.612, 11.422], ["Ru", 3.084, 0.848, 11.623], ["Ru", 5.108, 14.369, 11.632], ["Al", 5.558, 0.124, 11.684], ["Al", 0.601, 1.594, 11.727], ["Al", 4.582, 2.92, 11.806], ["Ru", 7.053, 2.215, 11.871], ["Ru", 2.106, 3.594, 11.956], ["Al", -0.413, 4.28, 12.092], ["Ru", 6.012, 4.973, 12.219], ["Al", 3.508, 5.668, 12.335], ["Ru", 0.983, 6.403, 12.455], ["Al", 7.417, 7.128, 12.575], ["Al", 2.422, 8.545, 12.791], ["Ru", 4.911, 7.817, 12.816], ["Ru", -0.038, 9.177, 12.875], ["Al", 6.468, 9.854, 13.123], ["Ru", 3.994, 10.562, 13.132], ["Al", 1.506, 11.231, 13.213], ["Ru", -0.968, 11.964, 13.296], ["Al", 5.506, 12.634, 13.485], ["Ru", 3.031, 13.35, 13.514], ["Al", 0.564, 14.04, 13.529], ["Ru", -1.936, 14.755, 13.653], ["Ru", 5.011, 1.254, 13.855], ["Al", 7.482, 0.564, 13.859], ["Al", 2.536, 1.925, 13.918], ["Ru", 0.066, 2.626, 14.024], ["Al", 6.523, 3.316, 14.157], ["Ru", 4.033, 3.992, 14.183], ["Al", 1.541, 4.699, 14.301], ["Ru", -0.962, 5.402, 14.425], ["Al", 5.504, 6.062, 14.567], ["Ru", 2.995, 6.803, 14.643], ["Al", 0.5, 7.502, 14.77], ["Ru", 6.97, 8.168, 14.919], ["Al", 4.473, 8.909, 15.086], ["Ru", 1.989, 9.573, 15.087], ["Al", -0.489, 10.266, 15.214], ["Ru", 5.981, 10.968, 15.346], ["Al", 3.493, 11.656, 15.412], ["Ru", 1.009, 12.352, 15.46], ["Al", -1.472, 13.056, 15.585], ["Ru", 4.994, 13.756, 15.716], ["Al", 2.512, 14.448, 15.768]], "upper_crystal": {"fills_the_heights_above_A": 15.818, "vectors_A": [[-8.9491, 0.0, 0.0], [2.983, -14.9152, 0.0], [3.9774, 1.3921, 0.1989]], "atoms_A": [["Ru", 7.981, -1.163, 15.669], ["Al", 5.495, -0.467, 15.768]]}}, "run_times": ["r²SCAN relaxation of the bulk, in our DFT code (2 atoms): 8 s on 16 vCPUs (AMD EPYC).", "search for the boundary's low forms, on the learned potentials NEP89, PET-MAD-XS and PET-MAD, 5 runs: 7,572 to 7,660 s each on 32 vCPUs (AMD EPYC, Intel Xeon).", "anneals by molecular dynamics, and relaxations with a learned potential, and not DFT, 3 runs (310 to 328 atoms): 693 to 823 s each on one shared H100.", "r²SCAN relaxation of a form of the boundary, in our DFT code, 12 runs (310 to 328 atoms): 15 to 22 s each on one H200.", "r²SCAN single points of the grains' perfect crystals, in our DFT code, 2 runs (2 atoms): 7 to 13 s each on one H200.", "r²SCAN relaxation of a form of the boundary, in our DFT code (310 atoms): 18 s on one H100.", "r²SCAN single point of the bicrystal, in our DFT code (310 atoms): 203 s on one H100.", "PBEsol relaxation of the bulk, in our DFT code (2 atoms): 6 s on 16 vCPUs (AMD EPYC).", "PBEsol single point of the bicrystal, in our DFT code (310 atoms): 52 s on one H200.", "PBEsol single points of the grains' perfect crystals, in our DFT code (2 atoms): 15 s on one H200.", "RPBE relaxation of the bulk, in our DFT code (2 atoms): 6 s on 16 vCPUs (AMD EPYC).", "RPBE single point of the bicrystal, in our DFT code (310 atoms): 77 s on one H200.", "RPBE single points of the grains' perfect crystals, in our DFT code (2 atoms): 13 s on one H200.", "r²SCAN transmission in our DFT code, 2 runs (458 atoms): 328 to 339 s each on one H200.", "PBEsol transmission in our DFT code (458 atoms): 259 s on one H200.", "LAK transmission in our DFT code (458 atoms): 451 s on one H200.", "r²SCAN single point of the bicrystal, in our DFT code (310 atoms): 119 s on one H200."]}